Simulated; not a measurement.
{"formula": "La2NiPt3Si4", "space_group": "P-4m2", "property": "orbital make-up of the electronic states", "method": {"name": "r²SCAN, with Löwdin's projections of the states", "program": "our DFT code", "known_error": "In our tests on 61 crystals, our DFT code and VASP agreed within 0.05 eV on a centre and 1 point on a share nine times in ten, but another choice of orbitals often changes a share by 10 to 60% of itself, and typically moves a centre by 0.1 eV, or by 0.3 for an early metal's d and 0.7 for a metal's p."}, "notes": ["Our DFT code projects the states on free atoms' orbitals, made orthogonal by Löwdin's method, and our own script averages over energy, so counts and shares are approximate.", "A shell's centre is the mean energy of the middle 80% of its filled states, over all its element's atoms, and its marks are the means around their 10% and 90% points. Its count includes its share of the bonds, so a formally empty shell has one too.", "Energies are from the Fermi level, and states are counted down to −12 eV, or −17 for La 5d and Si 3p. A shell may have gaps between its marks, so its centre is a mean and needn't be a level. Weight in a distant band can pull a mark far out, and the centre too.", "Densities of states are of both spins, and are converged to about 5%, except beside narrow peaks and in dips. Those at the Fermi level are averaged over about 0.1 eV, so beside a steep edge they take in its tail.", "The rest of the states lies in shells that aren't named, such as most elements' outer s, or in no orbital, as between the atoms. Most metals' empty p shells aren't projected on, so their neighbours' counts and shares take in part of that weight.", "The d shell of La is wide enough to take in part of the neighbours' states, so its weight in the filled states and at the Fermi level can be too high.", "The f shell of La is empty in the free atom, so its count is mixed in from other states, and its weight in the filled states and at the Fermi level depends much on the projection.", "These states are calculated without spin–orbit coupling, which would split Pt 5d."], "values": {"filled_shells": {"La 5d": {"electrons_per_atom": 2.3, "centre_eV": -2.94, "lower_mark_eV": -8.2, "upper_mark_eV": -0.4}, "La 4f": {"electrons_per_atom": 0.2, "centre_eV": -2.27, "lower_mark_eV": -6.0, "upper_mark_eV": -0.3}, "Ni 3d": {"electrons_per_atom": 8.9, "centre_eV": -1.89, "lower_mark_eV": -3.0, "upper_mark_eV": -0.7}, "Pt 5d": {"electrons_per_atom": 8.9, "centre_eV": -4.37, "lower_mark_eV": -6.3, "upper_mark_eV": -2.2}, "Si 3p": {"electrons_per_atom": 2.9, "centre_eV": -3.78, "lower_mark_eV": -7.4, "upper_mark_eV": -0.7}}, "states_at_the_fermi_level_per_eV_per_atom": 0.54, "mean_states_per_eV_per_atom_in_ranges_from_the_fermi_level": {"−1.5 to 0 eV": 0.59, "−0.3 to 0 eV": 0.52, "0 to 0.3 eV": 0.49, "0 to 1.5 eV": 0.34}, "shares_at_the_fermi_level_percent": {"Si 3p": 29, "La 5d": 27, "Ni 3d": 16, "Pt 5d": 15, "La 4f": 3, "the rest": 10}, "states_at_the_fermi_level_per_eV_per_atom_of_its_element": {"La 5d": 0.72, "La 4f": 0.088, "Ni 3d": 0.86, "Pt 5d": 0.27, "Si 3p": 0.39}}, "structure": {"cell": {"a": 4.258, "c": 9.852}, "sites": [["La", "2g", 0, 0.5, 0.2507], ["Ni", "1a", 0, 0, 0], ["Pt", "1b", 0.5, 0.5, 0], ["Pt", "2g", 0, 0.5, 0.6227], ["Si", "1c", 0.5, 0.5, 0.5], ["Si", "1d", 0, 0, 0.5], ["Si", "2g", 0, 0.5, 0.8775]], "relaxed_in": "r²SCAN", "starting_structure": "a calculated one from the Alexandria database"}, "ground_state": {"method": "r²SCAN", "program": "our DFT code", "energy_above_hull_meV_per_atom": 0, "magnetic_order": "none"}, "notes_on_the_results": {"notes": ["Within 1.5 eV of the Fermi level the density of states, per eV and atom and averaged over about 0.1 eV, is highest (0.81) at the lower end of that range. Within 1.5 eV of the Fermi level it is lowest (0.21) at +1.45 eV."]}, "run_times": {"this_property": ["Our DFT code, r²SCAN single point with density of states (10 atoms, 256 k-points, 1,792-point k-mesh for the density of states): 28 s on 16 vCPUs (AMD EPYC)."]}}